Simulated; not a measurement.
{"formula": "Cs3FeO3", "space_group": "P2_1/c", "property": "band gap and magnetic moments under pressure", "method": {"name": "r²SCAN+U (U = 2.5 eV on Fe), from cells of slightly less and more volume with the shape and atoms relaxed, at 0 K", "program": "dft", "known_error": "In our tests of r²SCAN on nine mostly stiff crystals without moments, the gap's dE/d ln V was on average 1.0 eV from the measured one and its dE/dP 7 meV per GPa, though a soft crystal's error per GPa can be many times that, and those tests say nothing of a magnet's slopes."}, "notes": ["The remaining notes are on the crystal's structure and ground state.", "In our tests on oxides, the gap in r²SCAN with a U missed measured ones by 0.5 eV on average, and was about as often too wide as too narrow.", "r²SCAN+U can choose the wrong magnetic order, or give one to a crystal that really has none."], "caution": "Some of these results are doubtful; see the notes after them.", "values": {"gap_slope_with_pressure_meV_per_GPa": null, "gap_slope_with_log_volume_eV": null, "least_direct_gap_slope_with_log_volume_eV": null, "log_moment_slope_with_log_volume": null, "hydrostatic_bulk_modulus_GPa": null}, "structure": {"cell": {"a": 7.324, "b": 12.147, "c": 7.795, "beta": 105.61}, "sites": [["Cs", "4e", 0.0276, 0.2459, 0.3909], ["Cs", "4e", 0.334, 0.0082, 0.6312], ["Cs", "4e", 0.4475, 0.7072, 0.5013], ["Fe", "4e", 0.1584, 0.0103, 0.1433], ["O", "4e", 0.1142, 0.5318, 0.3924], ["O", "4e", 0.2613, 0.6073, 0.7924], ["O", "4e", 0.2982, 0.1382, 0.2168]], "relaxed_in": "r²SCAN+U (U = 2.5 eV on Fe)", "starting_structure": "a calculated one from the Materials Project"}, "ground_state": {"method": "r²SCAN+U", "program": "dft", "energy_above_hull_meV_per_atom": 0, "band_gap_eV": 2.73, "magnetic_order": "antiferromagnetic"}, "notes_on_the_results": {"notes": ["Under pressure the structure rearranges, with atoms moving by up to 0.13 Å, so the numbers that follow may be far off, and don't count as results. With 2% less and more volume (steps of 0.02 in ln V), and the shape and atoms relaxed, in the same magnetic order, the pressure changes by +0.55 and −0.52 GPa, which is a bulk modulus of 26.7 GPa. Each 1% of volume changes a by 0.41%, b by 0.26% and c by 0.44%, and the angles too. The r²SCAN+U gap changes by +96 meV when squeezed and by −123 meV when stretched. Those make no single slope. The squeezed side alone gives a dE/d ln V of −4.80 eV and the stretched side −6.15, and neither counts as a result. The least direct gap changes by +100 meV when squeezed and by −127 meV when stretched. Those make no single slope. The squeezed side alone gives a dE/d ln V of −5.01 eV and the stretched side −6.37, and neither counts as a result. The integral of the spin density's size, which is 0.68 μB per atom, changes by −0.05% when squeezed and by +0.06% when stretched, so d ln m/d ln V is 0.03."]}, "run_times": {"this_property": ["r²SCAN+U relaxation in a fixed cell, 7 runs (28 atoms, 60 k-points, spin-polarised): from 2.0 min to 2.9 min (both of those: 4 steps) on 16 vCPUs, summing to 16 min.", "r²SCAN+U single point with band energies, 3 runs (28 atoms, 60 k-points, bands at 17 k-points, spin-polarised): 51 to 63 s each on 16 vCPUs (AMD EPYC), summing to 2.8 min.", "Together these used 4.9 vCPU-hours."]}}